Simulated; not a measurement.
{"formula": "Tl2PuTe2O8", "space_group": "P-1", "property": "magnetic ground state among collinear orders", "method": {"name": "r²SCAN+rVV10", "program": "dft", "known_error": "On compounds of Ce, Yb and the actinides in our tests, it told rightly whether a magnet has a net moment or is an antiferromagnet in 29 of 41, and gave moments to 30 of 43 that have no magnetic order."}, "notes": ["The moments are spins alone, and a site's is that within a sphere whose radius is about 0.4 of its atom's shortest bond.", "A label such as O1 counts that element's sites, in the structure's order.", "The values with spin–orbit coupling rest on a further run, with no atom moved and the spins started along c. All the others leave it out. A small change in an actinide's spin doesn't show that the coupling matters little.", "A partly filled 5f shell has several states in r²SCAN, and a calculation can end in one that is up to 0.1 eV per atom above the lowest, with another gap and another ranking of the magnetic orders.", "The moments on plutonium are the spins alone, without the orbital moment, which opposes the spin and is usually as large or larger. The real moments on plutonium, and their order, may be quite different, or they may vanish.", "r²SCAN puts the filled 5f levels of plutonium too high and the empty ones too low, so the real gap may be much wider than r²SCAN's, as it was by 1.5 to 2 eV in our tests of three dioxides."], "caution": "Some of these results are doubtful; see the notes after them.", "structure": {"cell": {"a": 7.424, "b": 7.78, "c": 8.806, "alpha": 94.66, "beta": 106.78, "gamma": 106.64}, "sites": [["Tl", "2i", 0.0353, 0.4298, 0.1927], ["Tl", "2i", 0.3018, 0.4273, 0.5909], ["Pu", "2i", 0.1127, 0.9397, 0.2157], ["Te", "2i", 0.3425, 0.9095, 0.6318], ["Te", "2i", 0.3879, 0.2836, 0.9835], ["O", "2i", 0.0087, 0.0778, 0.3131], ["O", "2i", 0.1648, 0.1478, 0.0504], ["O", "2i", 0.1716, 0.7786, 0.4286], ["O", "2i", 0.1797, 0.3032, 0.8079], ["O", "2i", 0.2232, 0.8082, 0.1202], ["O", "2i", 0.2967, 0.7192, 0.7461], ["O", "2i", 0.4169, 0.1159, 0.3853], ["O", "2i", 0.4276, 0.5015, 0.1199]], "relaxed_in": "r²SCAN+rVV10", "starting_structure": "a guess, made by putting other elements into another crystal's structure, and relaxing or resizing it with learned potentials"}, "values": {"magnetic_order": "antiferromagnetic", "kind_of_order_is_decided_in_this_method": true, "net_moment_μB_per_formula_unit": 0.0, "site_moments_μB": {"Pu": [1.68, -1.68], "O1": [0.1, -0.1], "O5": [0.1, -0.1]}, "with_spin_orbit": {"sizes_of_spin_moments_μB": {"Pu": 1.55}}, "without_it_on_the_same_k_points": {"sizes_of_spin_moments_μB": {"Pu": 1.68}}, "list_of_orders": [{"order": "spins opposed in all of the Pu–Pu pairs at 3.99 Å, all at 5.81 Å, none at 6.21 Å and all at 7.04 Å", "energy_meV_per_magnetic_atom": -1.2}, {"order": "the ground state's order (spins opposed in all of the Pu–Pu pairs at 3.99 Å, all at 5.81 Å, all at 6.21 Å and all at 7.04 Å)", "energy_meV_per_magnetic_atom": -1.1}, {"order": "spins opposed in all of the Pu–Pu pairs at 3.99 Å, none at 5.81 Å, none at 6.21 Å and all at 7.04 Å", "energy_meV_per_magnetic_atom": -1.1}, {"order": "spins opposed in all of the Pu–Pu pairs at 3.99 Å, none at 5.81 Å, all at 6.21 Å and all at 7.04 Å", "energy_meV_per_magnetic_atom": -1.1}, {"order": "parallel spins", "energy_meV_per_magnetic_atom": 0}]}, "ground_state": {"method": "r²SCAN+rVV10", "program": "dft", "energy_above_hull_meV_per_atom": 61}, "notes_on_the_results": {"notes": ["By their coarse meshes of k-points, the list's energies can be several meV off.", "Spins are opposed in all of the Pu–Pu pairs at 3.99 Å. The spins form alternating (001) layers, 3.6 to 4.7 Å apart.", "This is the lowest state found from 17 collinear starts. The list's distances and energies, per Pu, are from rougher runs with fewer k-points, on the structure relaxed from parallel spins. With the full k-points, and relaxed only where that promised a gain, this state lies 0.8 meV per Pu below parallel spins. Relaxing this order promised next to no gain, so its structure is the one to which the parallel start relaxed. The order that is lowest in the list has no final run to set against this one, so the pattern of the opposed spins is in doubt. The list leaves out further states, from −1.0 up."]}}